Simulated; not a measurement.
{"formula": "RhSb3", "space_group": "Im-3", "property": "plasma frequency and Fermi velocity", "method": {"name": "r²SCAN", "program": "The DFT code and BoltzTraP2 26.3.1", "known_error": "In our tests on 28 metals, its plasma frequencies missed the measured ones by 13% in the median and were mostly too high, most of all in the magnets Fe and FeSn, at 1.7 and 2.6 times the measured."}, "caution": "Some of these results are doubtful; see the notes after them.", "values": {"plasma_frequency_eV": null, "rms_fermi_velocity_1e5_m_per_s": null, "resistivity_times_mean_free_path_1e-16_ohm_m2": null}, "structure": {"cell": {"a": 9.311}, "sites": [["Rh", "8c", 0.25, 0.25, 0.25], ["Sb", "24g", 0, 0.1543, 0.3397]], "relaxed_in": "r²SCAN", "starting_structure": "a measured one from the Crystallography Open Database"}, "ground_state": {"method": "r²SCAN", "program": "dft", "energy_above_hull_meV_per_atom": 0, "magnetic_order": "none"}, "notes_on_the_results": {"notes": ["BoltzTraP2 interpolated the bands from 213 irreducible k-points. The sums over the Fermi surface are at 300 K, without spin–orbit coupling. The plasma frequency is Drude's, unscreened. All electrons are taken to have one mean free path λ, which isn't calculated. Correlations that make electrons heavier are left out. The figures below failed a check, so they are only a guide, and aren't given as values.", "The plasma frequency is 0.16 eV in all directions. The root-mean-square velocity is 3.97 × 10⁵ m/s.", "The resistivity times λ is 9400 × 10⁻¹⁶ Ω m² in all directions. A product of over 999 isn't given as a value, since it is only rough, and the k-mesh's noise can make it far too low.", "With under 0.02 states per eV and atom at the Fermi level the sums are unsure, since the k-meshes may miss or misjudge such small pockets of carriers. The valence and conduction bands overlap by next to nothing, if at all, so the number of carriers depends strongly on the temperature.", "A plasma frequency under 0.2 eV may be mostly the k-mesh's noise.", "The remaining notes are on the crystal's structure and ground state.", "The ground state's bands, in r²SCAN, touch or overlap only slightly, and that functional can close a real gap."]}, "run_times": {"this_property": ["r²SCAN single point with band energies (16 atoms, 5×5×5 k-mesh, bands at 18 k-points): 20 s on 4 vCPUs (AMD EPYC).", "r²SCAN single point with band energies, 6 runs (16 atoms, 5×5×5 k-mesh): from 12 s (bands at 35 k-points) to 37 s (bands at 320 k-points) on 16 vCPUs (AMD EPYC), summing to 2.5 min.", "BoltzTraP2, band interpolation and Boltzmann transport, 4 runs (16 atoms, 6 bands): from 2 s (18 irreducible k-points) to 3 s (213 irreducible k-points) on 4 vCPUs (Intel Xeon), summing to 9 s.", "Together these used 42 vCPU-minutes."]}}